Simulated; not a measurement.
{"formula": "LaY3", "space_group": "R-3m", "property": "altermagnetism and spin splitting", "method": {"name": "r²SCAN", "program": "dft", "known_error": "Its classing of a given order agreed with a second analysis for all 137 antiferromagnets in our tests, so it is as sure as the calculated order and structure."}, "notes": ["The remaining notes are on the crystal's structure and ground state.", "r²SCAN can give a metal moments that are too large, or that the real one lacks, and can choose the wrong order."], "values": {"is_altermagnet": false, "largest_spin_moment_within_a_sphere_μB": 0.29}, "structure": {"cell": {"a": 7.38, "c": 26.708}, "sites": [["La", "3a", 0, 0, 0], ["La", "6c", 0, 0, 0.2215], ["Y", "9e", 0.5, 0, 0], ["Y", "18h", 0.1647, 0.8353, 0.5563]], "relaxed_in": "r²SCAN", "starting_structure": "a calculated one from the Alexandria database"}, "ground_state": {"method": "r²SCAN", "program": "dft", "energy_above_hull_meV_per_atom": 23, "magnetic_order": "antiferromagnetic"}, "notes_on_the_results": {"notes": ["In the calculated order, spins are parallel out to 3.65 Å, and opposed in all of the La2–Y2 pairs at 3.67 Å and in all of the Y2–Y2 pairs at 3.67 Å. An element's sites are numbered as they come in the structure. The real crystal's pattern can be another.", "It isn't an altermagnet, since an inversion takes one spin's atoms to the other's, which makes the two spins' bands the same at every k-point. None of the orders that were searched is one."]}}